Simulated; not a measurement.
{"formula": "Ac3Al2CrO9", "space_group": "P-3m1", "property": "band gap", "method": {"name": "HSE06, without phonons or spin–orbit coupling, but for the values that name the coupling", "program": "dft", "known_error": "In our tests on 44 magnetic insulators of 3d metals, HSE06 missed the measured gap, mostly an edge of absorption, by 0.7 eV on average, and was usually too wide."}, "notes": ["Whether the gap is direct is judged in the zone of the magnetic cell, which is twice as large as the crystal's primitive cell and folds its bands.", "Excitations within a partly filled d shell can absorb light far below this gap.", "That is with the moments along c, and is only an estimate, since a magnet's band edges may be other states in the two methods.", "The remaining notes are on the crystal's structure and ground state.", "r²SCAN+U can choose the wrong magnetic order, or give one to a crystal that really has none."], "values": {"band_gap_eV": 4.84, "gap_type": "indirect", "least_direct_gap_eV": 5.05, "band_gap_with_spin_orbit_eV": 4.83, "sizes_of_the_largest_moments_within_atomic_spheres_μB": {"Cr": 2.42}}, "structure": {"cell": {"a": 5.498, "c": 6.737}, "sites": [["Al", "2d", "1/3", "2/3", 0.3375], ["Cr", "1a", 0, 0, 0], ["Ac", "1b", 0, 0, 0.5], ["Ac", "2d", "1/3", "2/3", 0.8344], ["O", "3f", 0.5, 0, 0.5], ["O", "6i", 0.17, 0.83, 0.1712]], "relaxed_in": "r²SCAN+U (U = 1 eV on Cr)", "starting_structure": "a calculated one from the Alexandria database"}, "ground_state": {"method": "r²SCAN+U", "program": "dft", "energy_above_hull_meV_per_atom": 0, "band_gap_eV": 3.54, "band_gap_with_spin_orbit_eV": 3.54, "magnetic_order": "antiferromagnetic"}, "notes_on_the_results": {"notes": ["The gap with spin–orbit coupling is HSE06's, less the 0.01 eV that the coupling takes from the gap in r²SCAN+U on this structure."]}, "run_times": {"this_property": ["HSE06 single point with band energies (30 atoms, 12 k-points, bands at 3 k-points, spin-polarised): 52 s on 32 vCPUs (Intel Xeon)."]}}